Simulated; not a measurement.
{"formula": "Cr3Mn2N", "space_group": "P4_1", "property": "relaxed structure and formation energy", "method": {"name": "r²SCAN", "program": "dft", "known_error": "On magnetic metals in our tests, it missed measured formation enthalpies by 0.08 eV per atom and volumes by 2% on average. Its competing phases and elements may have used any of our builds. Put on one zero, their energies agreed within 0.13 meV per atom in nine of ten, but about one magnetic run in fifty ended in another state."}, "notes": ["A learned potential took the relaxation's first steps, and DFT finished it. No distortion of lower symmetry was looked for, except any that an order of spins or orbitals brings, so the crystal may be unstable against one.", "The hull is built from a list of measured and predicted phases of these elements, in the same method. Most of those were relaxed by a learned potential and then loosely by DFT, which in a few left the potential's cell as it was.", "In our tests the cohesive energies of 22 transition metals missed by 0.4 eV per atom on average, and a compound carries its elements' errors in proportion.", "The states at the Fermi level are averaged over about 0.1 eV.", "A label such as Cr1 counts that element's sites, in the structure's order.", "r²SCAN can give a metal moments that are too large, or that the real one lacks, and can choose the wrong order.", "r²SCAN's large moments on Mn made several metals' volumes over 5% too large in our tests.", "r²SCAN puts the magnetic metals Cr, Fe and Co too low in energy beside many of their compounds, so this crystal's energy above the hull may be too high."], "caution": "Some of these results are doubtful; see the notes after them.", "structure": {"cell": {"a": 6.612, "c": 6.604}, "sites": [["Cr", "4a", 0.0375, 0.4608, 0], ["Cr", "4a", 0.1155, 0.2165, 0.6538], ["Cr", "4a", 0.3008, 0.378, 0.3437], ["Mn", "4a", 0.0903, 0.8326, 0.8148], ["Mn", "4a", 0.3182, 0.5776, 0.6893], ["N", "4a", 0.1273, 0.6177, 0.2557]], "relaxed_in": "r²SCAN", "before_relaxation": {"source": "a calculated one from the Alexandria database", "space_group": "P4_132", "cell": {"a": 6.267}, "sites": [["Cr", "12d", 0.125, 0.2055, 0.4555], ["Mn", "8c", 0.0723, 0.0723, 0.0723], ["N", "4a", 0.375, 0.375, 0.375]]}}, "values": {"formation_energy_eV_per_atom": -0.146, "energy_above_hull_meV_per_atom": 141, "cohesive_energy_eV_per_atom": 3.76, "band_gap_eV": 0.0, "states_at_fermi_level_per_eV_per_atom": 0.34, "unenhanced_sommerfeld_coefficient_mJ_per_K2_per_mol_of_atoms": 0.8, "density_g_per_cm3": 6.44, "volume_Å3_per_atom": 12.03, "magnetic_order": "antiferromagnetic", "kind_of_order_is_decided_in_this_method": true, "net_moment_μB_per_formula_unit": 0.0, "dimensions_of_bonding": 3, "is_polar": true, "nearest_neighbours_Å": {"Cr–N": 2.01, "Mn–Mn": 2.41}, "neighbours": {"Cr1": "2 N at 2.01 and 2.07 Å (160° apart), 6 Cr at 2.57 to 2.91 Å and 6 Mn at 2.63 to 2.97 Å", "Cr2": "2 N at 2.06 and 2.10 Å (163° apart), 6 Cr at 2.57 to 2.90 Å and 6 Mn at 2.64 to 2.86 Å", "Cr3": "2 N at 2.04 and 2.05 Å (158° apart), 6 Cr at 2.61 to 2.91 Å and 6 Mn at 2.64 to 2.94 Å", "Mn1": "3 Mn (1 at 2.41 and 2 at 2.43 Å) and 9 Cr at 2.63 to 2.97 Å", "Mn2": "3 Mn (1 at 2.41 and 2 at 2.48 Å) and 9 Cr at 2.64 to 2.87 Å", "N": "6 Cr at 2.01 to 2.10 Å"}, "lowest_mixture_of_other_formulas": [{"formula": "CrN", "space_group": "Fm-3m", "share_of_atoms": 0.333, "formation_energy_eV_per_atom": -0.862, "structure_is_from": "the Materials Project"}, {"formula": "Cr", "share_of_atoms": 0.333}, {"formula": "Mn", "share_of_atoms": 0.333}], "energy_above_that_mixture_meV_per_atom": 141}, "notes_on_the_results": {"notes": ["The crystal's relaxation began in space group P4_132 with 24 atoms in the primitive cell, and didn't keep that symmetry.", "The formation energy is relative to antiferromagnetic bcc Cr, antiferromagnetic δ-Mn (lower in r²SCAN than its usual form) and N₂ molecules.", "Another structure of this formula, one from Alexandria in space group P2_12_12_1, lies 1 meV per atom above the crystal, which counts as a tie, and has nearly the same volume.", "A non-collinear magnetic order, of which none was calculated, is likely to be lower."]}, "run_times": {"relaxation_and_ground_state": ["The learned potential PET-OMat, first guess at the structure, which DFT may not use (24 atoms): 12 s on 4 vCPUs (AMD EPYC).", "r²SCAN single point, with its SCF unconverged, 4 runs (24 atoms, spin-polarised): from 4.3 min (54 k-points) to 12 min (128 k-points, light settings) on 4 vCPUs, summing to 36 min.", "r²SCAN single point, 4 runs (24 atoms, spin-polarised): from 2.6 min (128 k-points, light settings) to 4.7 min (54 k-points) on 16 vCPUs, summing to 14 min.", "r²SCAN relaxation, 8 runs (spin-polarised): from 50 s (24 atoms, 128 k-points, 9 steps) to 4.6 min (24 atoms, 128 k-points, 11 steps) on 16 vCPUs, summing to 18 min.", "r²SCAN single point, 7 runs (24 atoms, spin-polarised, light settings): from 23 s to 66 s (both of those: 108 k-points) on 4 vCPUs, summing to 4.7 min.", "r²SCAN single point, 94 runs (spin-polarised): from 10 s to 4.0 min (both of those: 24 atoms, 128 k-points, light settings) on 16 vCPUs, summing to 77 min.", "r²SCAN single point with band energies (24 atoms, 320 k-points, bands at 236 k-points, spin-polarised): 3.6 min on 16 vCPUs (Intel Xeon).", "Together these used 33 vCPU-hours."]}}